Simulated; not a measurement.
{"formula": "NbRh", "space_group": "Pmma", "property": "optical response and colour of a metal", "method": {"name": "r²SCAN", "program": "dft", "known_error": "In our tests on 21 metals, its reflectance near 633 nm missed the measured one by 4 percentage points in the median, but by 19 to 28 in copper, TiN and AuAl₂, and in an earlier test by 38 in VN."}, "notes": ["The spectrum is that of independent particles, without local fields or spin–orbit coupling. The free electrons' damping isn't calculated, but taken as 0.1 eV. The transitions between bands are smeared by 0.1 eV, and their lifetimes, which would smooth peaks and dips, are left out.", "A reflectance is a flat surface's at normal incidence, and the colour is that of its mirror reflection in daylight. They and ε are means over polarisations. The film is free-standing and has that mean ε, and the sunlight is AM1.5G. The sphere is far smaller than the wavelength, and a value for a range is a mean over photon energy.", "The lowest plasmon is taken as the first energy at which ε₁ rises through zero with an ε₂ under 2, or under 5 if that zero is sharp. The strongest peak of energy loss can lie far higher. Over 8 eV ε₁ often grazes zero, so the plasmon can be many eV wide, and another zero could have counted. Its energy hasn't been tested against measurement."], "caution": "The crystal's structure or ground state is in some doubt; see the notes after the results.", "values": {"unscreened_plasma_energy_of_free_electrons_eV": 5.48, "least_unscreened_plasma_energy_over_polarisations_eV": 4.41, "polarisation_of_plasmon_and_onset": "along b", "lowest_plasmon_eV": 10.11, "interband_onset_eV": null, "reflectance_percent": {"450 nm": 60, "550 nm": 61, "633 nm": 62, "650 nm": 62}, "permittivity_at_633_nm": {"ε1": -3.4, "ε2": 30}, "interband_ε2": {"0.5 eV": 136, "0.75 eV": 76, "1 eV": 44, "1.25 eV": 32, "1.5 eV": 30, "2 eV": 29, "3 eV": 20, "5 eV": 14}, "plasmonic_quality_−ε1/ε2_at_633_nm": 0.11, "colour_CIELAB": {"L*": 82, "a*": 0, "b*": 1, "C*": 1}, "sunlight_absorbed_by_an_opaque_piece_percent": 33, "daylight_through_a_10_nm_film_percent": 15, "width_of_hyperbolic_range_eV": 0.0, "absorption_of_a_small_sphere_in_water_um2_per_um3": {"400 to 700 nm": 10, "700 to 1350 nm": 3.9}, "mean_interband_ε2_from_800_to_2500_nm": 57}, "structure": {"cell": {"a": 13.683, "b": 2.843, "c": 4.826}, "sites": [["Nb", "2e", 0.25, 0, 0.0471], ["Nb", "4i", 0.0846, 0, 0.6704], ["Rh", "2f", 0.25, 0.5, 0.5345], ["Rh", "4j", 0.0826, 0.5, 0.1724]], "relaxed_in": "r²SCAN", "starting_structure": "a calculated one from the Materials Project"}, "ground_state": {"method": "r²SCAN", "program": "dft", "energy_above_hull_meV_per_atom": 6, "magnetic_order": "none"}, "notes_on_the_results": {"notes": ["The free electrons' plasma energy is 5.48 eV (4.4 along a, 6.0 along b and 5.9 along c). The plasmon is given for light polarised along b, where the crystal conducts best. With the transitions between bands, the lowest plasmon lies at 10.11 eV, where that polarisation's ε₁ rises through zero and ε₂, with the free electrons' part, is 1.4.", "For light polarised along b, the ε₂ of the transitions between bands is already over 1 at 0.3 eV, the lowest energy that is looked at, so no onset is given. A clear window, in which it stays under 1 just above the plasmon, is looked for only where the plasmon lies under 5 eV.", "At 633 nm, by axis, ε is −4.1 + 28i along a, −6.4 + 35i along b and 0.32 + 28i along c. Depending on the polarisation, it reflects 62% along a, 65% along b and 59% along c, a contrast of 7 points by the unrounded values.", "The absorption of a small sphere of it in water has no strong, clear peak between 0.5 and 5 eV, but rises to 37 μm² per μm³ by 5 eV. The sphere's plasmon needs ε₁ near −3.5 and a small ε₂.", "From 3.09 eV to 3.66 eV, ε₁ is negative for one polarisation and positive for another, and that is the widest of several such stretches. But to count as hyperbolic it has to be larger in size than ε₂ in both, and no such range is 0.05 eV wide. Within that stretch it comes nearest at 3.44 eV, where ε is −3.1 + 17i along a, −4.9 + 18i along b and 1.5 + 19i along c.", "The remaining notes are on the crystal's structure and ground state.", "Another structure of this formula, a measured one (COD 2310202) in space group P4/mmm, lies 6 meV per atom below the crystal."]}, "run_times": {"this_property": ["r²SCAN single point with independent-particle optics (12 atoms, 336 k-points, 117 empty bands): 41 min on 4 vCPUs (AMD EPYC)."]}}